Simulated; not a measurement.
{"formula": "BaIrGa3", "space_group": "P-1", "property": "electric field gradients and quadrupole couplings", "method": {"name": "r²SCAN", "program": "dft", "known_error": "These runs use's own PAW data, which differ from the ground state's."}, "notes": ["The gradients are for atoms at rest. Vzz is the tensor's principal value of largest size. A coupling is the size of eQVzz/h, for the isotope's tabulated quadrupole moment Q (Stone, IAEA, INDC(NDS)-0833, 2021). A site's number counts its element's sites in the structure's order.", "Spin–orbit coupling is left out, which can move the gradients at and beside Ir. In our tests it moved some heavy elements' by next to nothing, and Bi's in Bi₂Se₃ by over half."], "caution": "Some of these results are doubtful; see the notes after them.", "structure": {"cell": {"a": 4.92, "b": 6.915, "c": 7.47, "alpha": 76.52, "beta": 77.75, "gamma": 89.2}, "sites": [["Ba", "2i", 0.3774, 0.1738, 0.2658], ["Ir", "2i", 0.0826, 0.6961, 0.2029], ["Ga", "1a", 0, 0, 0], ["Ga", "1c", 0, 0.5, 0], ["Ga", "2i", 0.1991, 0.5953, 0.5382], ["Ga", "2i", 0.4331, 0.3092, 0.7596]], "relaxed_in": "r²SCAN", "starting_structure": "a calculated one from the Alexandria database"}, "values": {"sites": {"Ba": {"Vzz_1e21_V_per_m2": -7.93, "asymmetry": 0.99, "isotope": "137Ba", "quadrupole_coupling_size_MHz": 45.2, "highest_NQR_line_MHz": 26.1}, "Ir": {"Vzz_1e21_V_per_m2": 16.2, "asymmetry": 0.29, "Vzz_axis": "at 18° to its shortest bond (to Ga)", "isotope": "191Ir", "quadrupole_coupling_size_MHz": 320, "highest_NQR_line_MHz": 162}, "Ga1": {"Vzz_1e21_V_per_m2": -24.1, "asymmetry": 0.15, "isotope": "69Ga", "quadrupole_coupling_size_MHz": 99.8, "highest_NQR_line_MHz": 50.1}, "Ga2": {"Vzz_1e21_V_per_m2": -24.5, "asymmetry": 0.04, "isotope": "69Ga", "quadrupole_coupling_size_MHz": 101, "highest_NQR_line_MHz": 50.8}, "Ga3": {"Vzz_1e21_V_per_m2": 9.44, "asymmetry": 0.26, "isotope": "69Ga", "quadrupole_coupling_size_MHz": 39.0, "highest_NQR_line_MHz": 19.7}, "Ga4": {"Vzz_1e21_V_per_m2": -17.5, "asymmetry": 0.58, "isotope": "69Ga", "quadrupole_coupling_size_MHz": 72.6, "highest_NQR_line_MHz": 38.3}}}, "ground_state": {"method": "r²SCAN", "program": "dft", "energy_above_hull_meV_per_atom": 45, "magnetic_order": "none"}, "notes_on_the_results": {"notes": ["By Löwdin's projections in the DFT code, Ir's d orbitals hold 8.07 electrons, and dxy + dx²−y² − (dxz + dyz)/2 − dz² is −0.01, with z along the axis of Vzz. These counts move charge from anions to cations, so they compare only between sites with like neighbours, and to about 0.03 electron. A positive imbalance makes Vzz more positive, but uneven p orbitals, which aren't counted, often outweigh it.", "The gradient at Ir is less sure than the known error says.", "At Ba, Ga1, Ga2, Ga3 and Ga4, a coarser mesh of k-points may change the gradient by up to a quarter, or by 0.04 × 10²¹ V/m² where it is small.", "Where the asymmetry is near 1, Vzz's sign and axis say little.", "The remaining notes are on the crystal's structure and ground state.", "Another structure of this formula, one from OQMD in space group Imma, lies 45 meV per atom below the crystal."]}, "run_times": {"this_property": ["r²SCAN single point with electric field gradients (10 atoms, 1,764 k-points): 51 s on 16 vCPUs (Intel Xeon).", "r²SCAN single point with electric field gradients on a coarser k-mesh as a check (10 atoms, 840 k-points): 68 s on 16 vCPUs (Intel Xeon).", "r²SCAN single point (10 atoms, 396 k-points): 34 s on 16 vCPUs (Intel Xeon).", "Together these used 41 vCPU-minutes."]}}